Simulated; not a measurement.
{"formula": "Cs6HgCl8", "space_group": "R-3", "property": "spin–orbit splittings at the band edges", "method": {"name": "r²SCAN with spin–orbit coupling", "program": "dft", "known_error": "In our tests on 11 semiconductors with no atom heavier than tellurium, r²SCAN's split-off energies were typically 5% under the measured ones (in Carrier and Wei, arXiv:cond-mat/0403409), while its gaps are usually too narrow, and its spin splittings have had only one test against measurement (Sakano et al., arXiv:1205.3005)."}, "notes": ["The bands, and so the gap, were made self-consistent with spin–orbit coupling, with no atom moved.", "The crystal has an inversion, which with time reversal keeps every level twofold, so no band's spins are split.", "Coordinates of k are in the reciprocal axes of the conventional cell.", "The remaining notes are on the crystal's structure and ground state.", "The gap of a halide in r²SCAN+rVV10 is typically 25 to 35% too narrow, by our tests."], "structure": {"cell": {"a": 9.794, "c": 19.684}, "sites": [["Cs", "18f", 0.02, 0.4099, 0.9162], ["Hg", "3a", 0, 0, 0], ["Cl", "6c", 0, 0, 0.3473], ["Cl", "18f", 0.009, 0.2339, 0.0777]], "relaxed_in": "r²SCAN+rVV10", "starting_structure": "a calculated one from the Alexandria database"}, "values": {"r²SCAN_gap_without_the_coupling_eV": 3.57, "r²SCAN_gap_with_the_coupling_eV": 3.54, "valence_top_at": "zone-boundary point k = (0, 0, 1.5)", "conduction_bottom_at": "Γ", "valence_spin_splitting_meV": 0, "valence_spin_splitting_coefficient_α_eV_Å": 0, "conduction_spin_splitting_meV": 0, "conduction_spin_splitting_coefficient_α_eV_Å": 0}, "ground_state": {"method": "r²SCAN+rVV10", "program": "dft", "energy_above_hull_meV_per_atom": 41, "magnetic_order": "none"}, "notes_on_the_results": {"notes": ["Without the coupling, neither edge is a threefold level that lies clear of the other bands, so no split-off energy is given."]}, "run_times": {"this_property": ["r²SCAN single point, 2 runs (15 atoms): 9 s (3×3×3 k-mesh) and 19 s (80 k-points) on 4 vCPUs (Intel Xeon).", "r²SCAN single point with band energies, 2 runs (15 atoms, 3×3×3 k-mesh): 10 s (bands at 29 k-points) and 12 s (bands at 44 k-points) on 16 vCPUs (Intel Xeon).", "r²SCAN+SOC single point with band energies (15 atoms, 3×3×3 k-mesh, with a search for the band edges over many further k-points): 30 s on 16 vCPUs (Intel Xeon).", "Together these used 16 vCPU-minutes."]}}